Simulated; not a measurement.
{"formula": "Ag2Cl2F", "space_group": "Cc", "property": "magnetic ground state among collinear orders", "method": {"name": "r²SCAN", "program": "dft", "known_error": "On oxides and halides that come out as metals without a U in our tests, it told rightly whether a magnet has a net moment or is an antiferromagnet in 25 of 44, and gave moments to 32 of 38 that have no magnetic order. Its competing phases and elements may have used any of our builds. Put on one zero, their energies agreed within 0.13 meV per atom in nine of ten, but about one magnetic run in fifty ended in another state."}, "notes": ["The moments are spins alone, and a site's is that within a sphere whose radius is about 0.4 of its atom's shortest bond.", "A label such as Ag1 counts that element's sites, in the structure's order.", "Without a U, r²SCAN can turn an insulating oxide or halide with moments into a metal.", "r²SCAN can give a metal moments that are too large, or that the real one lacks, and can choose the wrong order."], "caution": "Some of these results are doubtful; see the notes after them.", "values": {"magnetic_order": "ferromagnetic", "kind_of_order_is_decided_in_this_method": true, "net_moment_μB_per_formula_unit": 0.65, "magnetisation_T": 0.076, "site_moments_μB": {"Ag1": 0.25, "Ag2": 0.08, "Cl1": 0.1, "Cl2": 0.13, "F": 0.07}, "spin_polarisation_at_fermi_level_percent": -29, "list_of_orders": [{"order": "parallel spins", "energy_meV_per_magnetic_atom": 0}, {"order": "spins opposed in all of the Ag1–Ag1 pairs at 4.28 Å and none at 5.14 Å (0.2 μB on only half of the Ag)", "energy_meV_per_magnetic_atom": 5.4}, {"order": "spins opposed in 3/4 of the Ag1–Ag1 pairs at 4.28 Å and 3/4 at 5.14 Å", "energy_meV_per_magnetic_atom": 7.2}, {"order": "spins opposed in all of the Ag1–Ag1 pairs at 4.28 Å and all at 5.14 Å", "energy_meV_per_magnetic_atom": 9.6}]}, "structure": {"cell": {"a": 10.898, "b": 6.343, "c": 6.901, "beta": 122.31}, "sites": [["Ag", "4a", 0, 0.2, 0], ["Ag", "4a", 0.2011, 0.2653, 0.577], ["Cl", "4a", 0.1064, 0.4129, 0.8108], ["Cl", "4a", 0.266, 0.0806, 0.3033], ["F", "4a", 0.4486, 0.4066, 0.7531]], "relaxed_in": "r²SCAN", "starting_structure": "a calculated one from the Alexandria database"}, "ground_state": {"method": "r²SCAN", "program": "dft", "energy_above_hull_meV_per_atom": 36}, "notes_on_the_results": {"notes": ["By their coarse meshes of k-points, the list's energies can be several meV off.", "The polarisation is averaged over about 0.1 eV, and is negative since it favours the minority spin.", "This is the lowest state found from nine collinear starts. The list's distances and energies, per magnetic atom, are from rougher runs with fewer k-points, on the structure relaxed from parallel spins. With the full k-points, and relaxed only where that promised a gain, the best other state lies 7.1 meV per magnetic atom higher. The list leaves out the state without moments, which lies at +10.0. The atoms that count as magnetic here are half of the Ag."]}}